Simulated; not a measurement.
{"material": "amorphous SiO₂/largely crystalline HfO₂ with an oxide layer of 75% Na and 25% Ta", "family": "dipole layers between amorphous silica and largely crystalline hafnia", "design": {"dopant": "Na", "codopant": "Ta", "share": 25}, "added_cations_1e14_per_cm2": {"Na": 5.44, "Ta": 1.81}, "method": "Learned potentials made this structure. NEP89 quenched the two films, and PET-MAD relaxed them, and then, with every mass set to 25 u, melted the middle of the stack at 5000 K, held it at 3200 K for 4.5 ps, cooled it to 1400 K in 9 ps and then to 100 K, and relaxed it. r²SCAN at 500 eV (PAW, Γ point, dipole correction) then relaxed it for up to 12 steps, towards 0.12 eV/Å. Atoms tagged 0 stayed where the potentials put them, and those tagged 2 moved as one body. The undoped stacks' and crystalline oxides' values were calculated beforehand in the DFT code, with the same PAW files. A threshold shift is the vacuum step of a blank, which is the same stack with a layer of HfO₂, less this stack's.", "check_against_measurements": "This method missed its check: for six elements, differences between mean shifts were 0.32 V off, where 0.25 was allowed and predicting no change gives 0.44. That supports a large change's direction, and not its size. The other quantities are unchecked. No measured shift was compared for Na.", "limits": "There is no silicon channel, gate metal or fixed charge, and the layer was put at the interface by hand. The potentials have no explicit long-range electrostatics. PET-MAD's energies favour large dipoles more than r²SCAN's do, so it probably exaggerates differences between layers. The slab's free faces can set its gap. The melt's height is fixed by an assumed volume for each oxide, which the added thickness mostly repeats.", "note": "This is one small glass. Its step scatters from glass to glass by 0.6 to 1.2 V, depending on the layer, so only the mean of many is a prediction. A state's shares are as the DFT code divides it among the atoms, and another division would give other shares.", "zero_of_the_shifts": "The blank only adds HfO₂ to HfO₂, which should shift nothing, yet its vacuum step lies 0.26 ± 0.05 V from that of the stack with no layer, for an unknown cause. So the zero of these shifts is unsure by about that much, and those from the blank were mostly more negative than the measured ones.", "threshold_shift_of_all_cells_V": {"mean": -1.334, "standard_error": 0.088, "cells": 127, "mean_from_the_stack_with_no_layer": -1.066}, "r2SCAN": {"vacuum_step_hafnia_less_silica_eV": 2.325, "slab_gap_eV": 1.774, "highest_filled_state_shares": {"O": 0.96, "Si": 0.0, "Hf": 0.04, "Na": 0.0, "Ta": 0.0}, "lowest_empty_state_shares": {"O": 0.66, "Si": 0.22, "Hf": 0.0, "Na": 0.13, "Ta": 0.0}, "threshold_shift_V": -4.021, "largest_force_left_eV_per_angstrom": 0.073, "dopants": {"Na": {"effective_coordination_number": 4.79, "oxygen_bond_angstrom": 2.428, "share_of_its_oxygens_on_Si": 0.62, "share_of_its_oxygens_on_Hf": 0.58}, "Ta": {"effective_coordination_number": 4.43, "oxygen_bond_angstrom": 1.911, "share_of_its_oxygens_on_Si": 0.0, "share_of_its_oxygens_on_Hf": 1.0}}, "Si_O_Si_bridges": 43, "oxygens_on_one_Si": 10, "O_O_bonds": 0}, "structure_from_the_learned_potentials": {"cell_angstrom": [10.5, 10.5, 29.0], "elements": "O O O O O Si Si O O O O O O O Si O O Si O O O Si Si Si Si O O Si O O O Si O Si O O O O O O O Si O O O Si O Si O O Si Si O O Si O Si O O Si Si O O O Si O Si O O Si O Si O O O O Hf Hf O Hf Hf O O O O O O O O Hf O O Hf Hf O Hf O Hf Hf O O O Hf O Hf Hf O Hf O Hf O O O O Hf O Hf Hf O Hf O Hf O Hf O O O O O O O O O O O O O O O Hf Hf Hf O O Na Ta O O O Ta O Na Na O Na O O Na Na O", "tags": "0001000011000001111000010111010011111001001001101011111011010011100111102112122122111112222121222111112112221121221212221112111222121122212121121111111111111111", "positions_angstrom": [[8.595, 2.858, 5.426], [7.49, 2.323, 7.736], [4.572, 2.184, 8.02], [4.566, 6.324, 11.672], [8.938, 7.068, 8.677], [7.246, 3.088, 6.327], [4.482, 1.883, 6.431], [7.182, 4.684, 6.609], [7.528, 9.696, 14.718], [5.189, 9.059, 11.713], [0.291, 10.341, 8.09], [3.583, 8.041, 5.974], [9.866, 8.601, 6.384], [5.073, 6.066, 6.538], [10.054, 2.414, 6.028], [10.058, 4.85, 11.707], [2.051, 5.475, 12.198], [5.1, 1.539, 9.435], [3.856, 1.642, 10.532], [5.875, 2.416, 5.747], [7.478, 7.368, 6.575], [3.532, 6.531, 6.578], [8.811, 2.454, 8.658], [3.339, 9.412, 15.592], [6.568, 6.095, 7.112], [8.852, 3.758, 9.592], [5.632, 10.48, 9.497], [4.016, 2.073, 12.142], [2.935, 6.519, 8.098], [3.395, 4.759, 10.061], [10.207, 0.818, 5.69], [3.209, 9.513, 6.561], [3.843, 3.653, 12.34], [10.356, 8.984, 11.926], [0.9, 10.136, 12.406], [3.049, 1.082, 12.945], [9.06, 1.154, 9.583], [2.65, 5.409, 5.764], [6.499, 6.269, 8.733], [6.267, 2.429, 10.141], [4.184, 0.282, 6.186], [2.167, 3.931, 6.305], [1.062, 5.943, 9.795], [8.343, 9.506, 8.203], [10.048, 2.59, 7.638], [7.641, 6.884, 9.733], [5.58, 1.836, 12.616], [9.527, 10.202, 9.1], [7.867, 5.788, 10.885], [0.786, 3.398, 5.602], [3.542, 5.096, 11.681], [1.64, 0.523, 13.624], [10.13, 9.343, 10.312], [7.175, 8.347, 10.263], [0.728, 5.929, 11.445], [2.064, 4.099, 7.939], [6.335, 9.683, 10.807], [1.923, 9.888, 14.773], [1.741, 9.798, 5.966], [8.647, 4.358, 11.084], [8.673, 8.107, 7.408], [3.147, 9.31, 8.164], [0.472, 7.483, 11.794], [4.022, 0.088, 16.42], [8.168, 8.372, 14.099], [3.262, 2.797, 5.9], [2.335, 5.307, 9.01], [6.996, 7.366, 13.587], [7.293, 0.368, 11.46], [6.864, 1.955, 11.599], [9.017, 8.898, 12.751], [0.245, 10.005, 6.5], [3.985, 2.811, 23.508], [5.648, 2.731, 19.991], [7.616, 1.726, 15.868], [1.543, 2.81, 23.568], [0.464, 8.388, 16.13], [2.693, 4.559, 23.143], [9.193, 8.059, 21.554], [4.256, 0.259, 18.487], [0.104, 6.309, 22.044], [9.234, 9.814, 23.504], [2.499, 4.026, 15.825], [0.08, 4.464, 17.466], [5.371, 5.801, 19.584], [3.914, 6.296, 14.257], [4.37, 9.036, 14.406], [9.233, 2.814, 23.507], [6.792, 2.812, 23.561], [2.692, 1.059, 23.142], [6.473, 1.062, 21.743], [1.004, 6.43, 15.638], [7.939, 4.561, 23.135], [4.403, 4.049, 19.078], [1.543, 9.808, 23.567], [0.106, 2.811, 22.038], [9.195, 1.068, 21.55], [0.844, 2.987, 15.876], [1.273, 1.04, 19.116], [5.576, 10.27, 19.979], [8.047, 2.669, 18.753], [7.621, 7.162, 19.131], [2.692, 8.058, 23.144], [6.297, 0.927, 17.822], [3.028, 5.936, 15.95], [5.354, 6.312, 22.034], [6.468, 4.562, 21.744], [7.939, 8.06, 23.136], [8.233, 9.97, 18.831], [7.162, 0.994, 19.677], [3.945, 1.062, 21.556], [9.272, 7.527, 14.984], [6.792, 6.312, 23.56], [3.986, 9.814, 23.514], [9.29, 8.208, 19.375], [3.944, 8.065, 21.557], [5.072, 7.563, 13.279], [7.942, 1.062, 23.134], [1.221, 1.06, 21.752], [0.108, 9.809, 22.037], [0.031, 6.377, 19.945], [0.822, 4.666, 19.27], [7.847, 4.734, 16.759], [5.355, 2.811, 22.035], [9.968, 4.126, 14.965], [10.125, 7.495, 17.641], [3.187, 2.005, 18.909], [1.219, 4.562, 21.757], [1.545, 6.309, 23.575], [3.988, 6.312, 23.51], [0.103, 9.822, 19.922], [6.793, 9.812, 23.562], [4.757, 6.21, 16.972], [2.468, 10.002, 18.773], [9.19, 4.567, 21.551], [3.941, 4.565, 21.554], [9.234, 6.311, 23.515], [0.744, 1.657, 17.346], [1.221, 8.056, 21.755], [7.809, 10.192, 16.724], [5.354, 9.812, 22.038], [9.593, 5.602, 16.111], [0.46, 2.824, 19.945], [6.47, 8.062, 21.745], [4.468, 7.803, 9.635], [7.15, 3.007, 17.149], [6.832, 8.422, 16.925], [5.36, 3.516, 17.402], [0.874, 1.746, 14.236], [5.854, 7.273, 18.123], [9.747, 9.904, 16.395], [7.707, 4.908, 19.792], [5.68, 0.586, 14.668], [4.629, 8.52, 18.54], [1.235, 8.057, 8.807], [2.618, 8.188, 16.387], [7.921, 3.155, 11.944], [2.681, 7.922, 19.635], [2.229, 0.378, 9.561], [2.637, 5.053, 18.733]]}, "structure_after_r2SCAN": {"cell_angstrom": [10.5, 10.5, 29.0], "elements": "O O O O O Si Si O O O O O O O Si O O Si O O O Si Si Si Si O O Si O O O Si O Si O O O O O O O Si O O O Si O Si O O Si Si O O Si O Si O O Si Si O O O Si O Si O O Si O Si O O O O Hf Hf O Hf Hf O O O O O O O O Hf O O Hf Hf O Hf O Hf Hf O O O Hf O Hf Hf O Hf O Hf O O O O Hf O Hf Hf O Hf O Hf O Hf O O O O O O O O O O O O O O O Hf Hf Hf O O Na Ta O O O Ta O Na Na O Na O O Na Na O", "tags": "0001000011000001111000010111010011111001001001101011111011010011100111102112122122111112222121222111112112221121221212221112111222121122212121121111111111111111", "positions_angstrom": [[8.595, 2.858, 5.426], [7.49, 2.323, 7.736], [4.572, 2.184, 8.02], [4.564, 6.42, 11.552], [8.938, 7.068, 8.677], [7.246, 3.088, 6.327], [4.482, 1.883, 6.431], [7.182, 4.684, 6.609], [7.546, 9.824, 14.448], [5.111, 9.102, 11.64], [0.291, 10.341, 8.09], [3.583, 8.041, 5.974], [9.866, 8.601, 6.384], [5.073, 6.066, 6.538], [10.054, 2.414, 6.028], [10.061, 4.88, 11.67], [2.05, 5.463, 12.171], [5.121, 1.571, 9.429], [3.898, 1.729, 10.518], [5.875, 2.416, 5.747], [7.478, 7.368, 6.575], [3.532, 6.531, 6.578], [8.811, 2.454, 8.658], [3.42, 9.512, 15.576], [6.568, 6.095, 7.112], [8.859, 3.771, 9.57], [5.626, 10.506, 9.46], [4.069, 2.152, 12.124], [2.935, 6.519, 8.098], [3.381, 4.775, 10.073], [10.207, 0.818, 5.69], [3.209, 9.513, 6.561], [3.929, 3.726, 12.34], [10.391, 8.989, 11.878], [0.971, 10.129, 12.325], [3.084, 1.115, 12.842], [9.05, 1.151, 9.574], [2.65, 5.409, 5.764], [6.499, 6.269, 8.733], [6.317, 2.437, 10.117], [4.184, 0.282, 6.186], [2.167, 3.931, 6.305], [1.053, 5.952, 9.766], [8.343, 9.506, 8.203], [10.048, 2.59, 7.638], [7.633, 6.891, 9.74], [5.619, 1.874, 12.592], [9.527, 10.202, 9.1], [7.853, 5.782, 10.873], [0.786, 3.398, 5.602], [3.573, 5.172, 11.708], [1.68, 0.571, 13.542], [10.183, 9.334, 10.265], [7.13, 8.349, 10.235], [0.743, 5.942, 11.427], [2.064, 4.099, 7.939], [6.302, 9.7, 10.781], [2.027, 9.967, 14.68], [1.741, 9.798, 5.966], [8.658, 4.365, 11.072], [8.673, 8.107, 7.408], [3.147, 9.31, 8.164], [0.55, 7.509, 11.757], [4.069, 0.271, 16.299], [8.16, 8.434, 13.957], [3.262, 2.797, 5.9], [2.335, 5.307, 9.01], [6.999, 7.398, 13.475], [7.286, 0.36, 11.417], [6.902, 1.952, 11.584], [8.992, 8.904, 12.568], [0.245, 10.005, 6.5], [4.223, 3.022, 23.188], [5.894, 2.92, 19.639], [7.759, 1.903, 15.514], [1.781, 3.021, 23.248], [0.573, 8.482, 15.86], [2.931, 4.771, 22.823], [9.431, 8.27, 21.234], [4.47, 0.588, 18.344], [0.342, 6.52, 21.724], [9.472, 10.026, 23.184], [2.584, 4.064, 15.561], [0.208, 4.61, 17.206], [5.537, 5.985, 19.207], [3.893, 6.25, 14.054], [4.437, 9.061, 14.401], [9.471, 3.025, 23.186], [7.03, 3.023, 23.241], [2.93, 1.27, 22.822], [6.711, 1.273, 21.423], [1.13, 6.548, 15.346], [8.177, 4.772, 22.815], [4.567, 4.185, 18.756], [1.781, 10.019, 23.247], [0.344, 3.022, 21.718], [9.433, 1.279, 21.23], [0.91, 3.097, 15.668], [1.418, 1.225, 18.934], [5.863, 10.46, 19.667], [8.274, 2.838, 18.39], [7.797, 7.345, 18.842], [2.93, 8.269, 22.824], [6.506, 1.149, 17.519], [3.073, 5.968, 15.868], [5.592, 6.523, 21.714], [6.706, 4.773, 21.424], [8.177, 8.272, 22.816], [8.448, 10.167, 18.503], [7.439, 1.208, 19.395], [4.183, 1.273, 21.236], [9.324, 7.6, 14.76], [7.03, 6.523, 23.24], [4.224, 10.025, 23.194], [9.442, 8.38, 19.098], [4.182, 8.277, 21.237], [5.065, 7.592, 13.257], [8.18, 1.273, 22.814], [1.459, 1.272, 21.432], [0.346, 10.02, 21.717], [0.291, 6.579, 19.616], [1.064, 4.882, 18.95], [7.937, 4.884, 16.466], [5.593, 3.022, 21.715], [10.064, 4.254, 14.698], [10.236, 7.652, 17.368], [3.376, 2.357, 18.662], [1.457, 4.773, 21.437], [1.783, 6.52, 23.254], [4.226, 6.523, 23.19], [0.293, 10.037, 19.59], [7.031, 10.023, 23.242], [4.932, 6.483, 16.57], [2.77, 10.3, 18.792], [9.428, 4.778, 21.231], [4.179, 4.776, 21.234], [9.472, 6.522, 23.195], [0.914, 1.744, 17.117], [1.459, 8.267, 21.435], [7.989, 10.356, 16.433], [5.592, 10.023, 21.718], [9.676, 5.714, 15.848], [0.674, 3.055, 19.63], [6.708, 8.274, 21.425], [4.502, 7.771, 9.636], [7.266, 3.129, 16.833], [7.077, 8.572, 16.628], [5.471, 3.687, 17.053], [0.886, 1.816, 14.04], [6.011, 7.454, 17.81], [9.876, 10.038, 15.961], [7.886, 5.076, 19.451], [5.703, 0.707, 14.66], [4.842, 8.751, 18.198], [1.241, 8.073, 8.8], [2.66, 8.317, 16.37], [7.967, 3.142, 11.918], [2.879, 8.155, 19.325], [2.443, 0.032, 10.161], [2.828, 5.3, 18.158]]}, "run_times": ["melt and quench of 2 cells with the learned potential PET-MAD, 64 runs (160 atoms): 1,994 to 6,026 s each on 4 vCPUs (AMD EPYC, Intel Xeon).", "r²SCAN relaxation, 127 runs (160 atoms): 106 to 1,113 s each on 16 vCPUs (AMD EPYC, Intel Xeon).", "HSE06 single point, 4 runs (160 atoms): 590 to 739 s each on 16 vCPUs (AMD EPYC, Intel Xeon)."]}